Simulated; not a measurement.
{"formula": "AgBiW2O8", "space_group": "C2/m", "property": "barrier to an ion's migration", "of": {"ion": "Ag", "charge": 1, "mechanism": "vacancy", "path": "the easiest"}, "method": {"name": "a search for hops in the learned potential PET-MAD, which gave no path to be calculated in r²SCAN", "program": "UPET 0.3.1 and ASE 3.30", "known_error": "For vacancies of singly charged cations in eleven crystals in our tests, plain r²SCAN missed measured barriers by 0.1 eV on average, and at worst by 0.3 eV."}, "notes": ["Every barrier, place, length and energy here, but the perfect crystal's, comes from structures that the learned potential relaxed and DFT didn't.", "Within one search, any second potential only recalculates the energies, with no atom moved, and its figures aren't given here.", "The values leave out spin–orbit coupling.", "The remaining notes are on the crystal's structure and ground state.", "r²SCAN puts Cu's and Ag's filled d levels too high, so such a compound's gap is typically 0.8 to 1.5 eV too narrow, and can close.", "With spin–orbit coupling a gap in r²SCAN is usually too narrow, so it needn't be nearer the real one than the gap without."], "structure": {"cell": {"a": 10.181, "b": 11.058, "c": 7.271, "beta": 128.21}, "sites": [["Ag", "4i", 0.1973, 0, 0.5128], ["Bi", "4g", 0, 0.2147, 0], ["W", "4h", 0, 0.3412, 0.5], ["W", "4i", 0.2838, 0, 0.0199], ["O", "4i", 0.0596, 0, 0.8402], ["O", "4i", 0.4798, 0, 0.66], ["O", "8j", 0.0547, 0.2437, 0.3631], ["O", "8j", 0.1732, 0.3752, 0.0956], ["O", "8j", 0.2231, 0.3789, 0.7644]], "relaxed_in": "r²SCAN", "starting_structure": "a calculated one from the Materials Project"}, "values": {"barrier_eV": null}, "ground_state": {"method": "r²SCAN", "program": "dft", "energy_above_hull_meV_per_atom": 0, "magnetic_order": "none"}, "notes_on_the_results": {"notes": ["No barrier is given, since Ag's sites don't join up through the crystal by hops of up to 5.5 Å, the longest that the search follows in so small a supercell.", "The search ran in the learned potential PET-MAD, in a supercell of 48 atoms that repeats every 8.0 Å, with the crystal's lattice held. The vacancy's forms were then relaxed again in a cell of 288 atoms (15.0 Å), whose energies are given. The potential has no notion of charge.", "The vacancy is lowest on a single site. It is 0.13 eV higher when split, with one Ag between two empty sites that lie 3.91 Å apart (that Ag has 2 O at 2.17 Å, 4 more O at 3.00 to 3.03 Å and 2 W at 3.07 Å)."]}, "run_times": {"this_property": ["The learned potential PET-MAD, relaxations and nudged elastic bands for a vacancy's hops, then single points of the smaller cell in PET-OMat (47 atoms, minima and saddles relaxed again with 287 atoms): 2.1 min on 16 vCPUs (Intel Xeon)."]}}